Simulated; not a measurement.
{"formula": "V3Fe", "space_group": "Fm-3m", "property": "magnetic ordering temperature, exchange couplings and magnons", "method": {"name": "r²SCAN linear response, with a classical Monte Carlo", "program": "The DFT code and UppASD 6.0.2"}, "notes": ["The spins are turned slightly, with all the electrons free to relax, and the energy is mapped on E = −Σ J e·e over pairs of unit vectors, so a positive J favours parallel spins.", "The Curie–Weiss temperature is much rougher than an ordering temperature, and can have the wrong sign where couplings compete.", "A coupling's neighbours are the number of such pairs that an atom of its first site has, on average.", "An element's sites are numbered as they come in the structure.", "The remaining notes are on the crystal's structure and ground state.", "r²SCAN puts the magnetic metals Cr, Fe and Co too low in energy beside many of their compounds, so one that has been made can seem unstable, most of all where that element is among its competing phases.", "r²SCAN can give a metal moments that are too large, or that the real one lacks, and can choose the wrong order."], "caution": "Some of these results are doubtful; see the notes after them.", "values": {"curie_temperature_K": 639, "mean_field_temperature_K": 930, "curie_weiss_temperature_K": -2750, "model_keeps_the_order": true, "magnon_bandwidth_meV": 477, "spin_wave_stiffness_meV_Å2": 2640, "exchange_stiffness_pJ_per_m": 14, "mean_spins_with_what_they_induce_μB": {"V1": 1.21, "V2": 1.02, "Fe": 1.51}, "chief_couplings": [{"pair": "V1–V2", "distance_Å": 2.54, "neighbours": 8, "spins": "opposed", "J_meV": -32.4}, {"pair": "V2–Fe", "distance_Å": 2.54, "neighbours": 4, "spins": "opposed", "J_meV": -58.9}, {"pair": "V2–Fe", "distance_Å": 4.86, "neighbours": 12, "spins": "opposed", "J_meV": -5.2}, {"pair": "V1–Fe", "distance_Å": 2.93, "neighbours": 6, "spins": "parallel", "J_meV": -8.6}, {"pair": "V2–V2", "distance_Å": 2.93, "neighbours": 6, "spins": "parallel", "J_meV": -14.1}, {"pair": "V2–V2", "distance_Å": 4.14, "neighbours": 12, "spins": "parallel", "J_meV": -6.5}, {"pair": "V2–V2", "distance_Å": 5.08, "neighbours": 4, "spins": "parallel", "J_meV": -11.8}, {"pair": "V2–V2", "distance_Å": 5.08, "neighbours": 4, "spins": "parallel", "J_meV": -6.3}, {"pair": "V1–V1", "distance_Å": 4.14, "neighbours": 12, "spins": "parallel", "J_meV": 3.3}, {"pair": "Fe–Fe", "distance_Å": 4.14, "neighbours": 12, "spins": "parallel", "J_meV": -27.7}]}, "structure": {"cell": {"a": 5.861}, "sites": [["V", "4a", 0, 0, 0], ["V", "8c", 0.25, 0.25, 0.25], ["Fe", "4b", 0.5, 0.5, 0.5]], "relaxed_in": "r²SCAN", "starting_structure": "a calculated one from the Open Quantum Materials Database"}, "ground_state": {"method": "r²SCAN", "program": "dft", "energy_above_hull_meV_per_atom": 23, "magnetic_order": "ferrimagnetic"}, "notes_on_the_results": {"notes": ["In this calculation it is a metal.", "All of one atom's couplings add up to: V1 +281, V2 +203, Fe +263 meV. In such a sum each counts as positive where it favours this order. The model fades them out between 12 and 24 Å, and each sum is of the faded ones, though the chief couplings are given whole. In the model, parallel spins lie 468 meV per spin above this order, with the structure held.", "In the model this order is stable against every small turn, so no spiral, canting or other order lies lower.", "Pairs with the small moments of V2 carry 77% of the couplings. Such moments change their size as they turn, which the model leaves out, so the temperatures are rough. Couplings that oppose this order cancel 57% of those that favour it. The Monte Carlo's figure is sensitive to errors in that share. In a ferrimagnet the Curie–Weiss temperature describes only the susceptibility far above the transition, and says little about the transition itself.", "The magnons are from linear spin-wave theory without anisotropy. The higher magnons would be broadened by the electrons' spin flips.", "The response is on a k-mesh of 1,728 points, with a smearing of 0.1 eV.", "A metal's distant couplings converge slowly. In our test on 142 metals of up to 16 atoms, by the force theorem, a k-mesh 1.5 times as fine, with the couplings faded out by 36 Å, changed the mean-field temperature by a median 1%. It changed those stiffnesses and magnon speeds that we would give as values by a median 3%, and one in ten by over 14%, and it reversed the order's stability against small turns in 9 of the metals.", "The remaining notes are on the crystal's structure and ground state.", "The crystal lies 23 meV per atom above another structure of this formula, one built by analogy with a form of Mn₃Fe, in space group P4/mmm.", "Another structure of this formula, one from the Materials Project in space group Pm-3n, lies 10 meV per atom below the crystal."]}, "run_times": {"this_property": ["r²SCAN single point (4 atoms, 7×7×7 k-mesh, spin-polarised, light settings): 5 s on 4 vCPUs (AMD EPYC).", "r²SCAN single point with exchange couplings (4 atoms, 12×12×12 k-mesh, spin-polarised): 6.8 min on 4 vCPUs (Intel Xeon).", "UppASD, classical Heisenberg Monte Carlo temperature scan with the model's ground state and spin waves (4 spins and 9,288 couplings per cell, supercells of some thousands of spins): 18 min on 4 vCPUs (AMD EPYC).", "Together these used 1.7 vCPU-hours."]}}